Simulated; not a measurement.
{"material": "amorphous Nb₀.₉Zr₀.₁O₂.₄₅ on 4H-SiC", "family": "amorphous insulators on GaN and silicon carbide", "design": {"channel": "4H-SiC", "host": "Nb", "guest": "Zr", "share": 0.1, "nitrogen": 0}, "what": "one cell of amorphous Nb₀.₉Zr₀.₁O₂.₄₅", "formula": "Nb26Zr3O71", "method": "Quenched from the melt with the learned potential PET-MAD, which also gave the vibrations, and relaxed with its cell in r²SCAN (our DFT code). The gap with vibrations is from one snapshot, so its difference from the gap at rest is noisy. A gap is at Γ. It passes over one filled level for every 20 anions, and up to as many empty ones that are spread over fewer than ten atoms. Our DFT code is version 0.2.0, and VASP is version 6.6.1, in our patched build r10. PET-MAD gives forces in two ways, as the gradient of its energy and by a quicker direct prediction, which needn't agree with it. This cell was quenched with the gradient, and the glasses in the method's own check against measurements with the direct forces. The optical permittivity is from r²SCAN in VASP.", "check_against_measurements": {"summary": "Barriers for holes were compared with 18 photoemission values from three groups, mostly of simple oxides on GaN. A change of insulator within one group's values was 0.63 eV off, against 1.03 eV for predicting no change, but among the metal oxides alone it was hardly better than predicting no change. Barriers for electrons failed the same check (1.6 eV off, no better than no change), and oxynitrides, the interface's own dipole and the other properties are unchecked.", "properties": {"barrier for holes": {"bar": "missed, with an error in a change of 0.63 eV, where 0.5 was allowed and predicting no change gives 1.03", "least_change_taken_as_resolved": "0.65 eV"}}, "failed": {"barrier for electrons": "an error in a change of 1.63 eV, against a bar of 0.50 and 1.60 for predicting no change"}}, "known_limit": "Against 12 measured cases on GaN and SiC, ten of this method's conduction edges were within about 0.8 eV, as often high as low. MgO's was about 3 eV too low, and that of an oxide of Al and Ti 1.5 eV too high. So a change in the barrier for electrons between insulators was no better than predicting none.", "caveats": ["By our own rule, a cell is partly crystallised if its cations' strongest Bragg peak is over half a perfect crystal's. Glassy ones have 0.15 to 0.4 of it, and some lie between.", "The hybrid's gaps of these glasses can miss those of real films by about 2 eV either way. Silica's is 9.9 eV against a measured 8.9 (Afanas'ev and Stesmans, 2000), and MgO's barriers on GaN are 2.3 eV for holes and 0.1 for electrons, against a measured 1.2 and 2.8 (Supardan and colleagues, 2019)."], "quench_ps": 13.8, "partly_crystallised": false, "density_g_cm3": 4.147, "optical_permittivity_zz": 4.433, "gap_ev": {"r2scan": 3.401, "hse06": 4.425, "dielectric_dependent_pbe0": 4.971, "dielectric_dependent_pbe0_with_vibrations": 4.834}, "cations": {"Nb": {"anions_around": 5.538, "median_bond_angstrom": 1.953}, "Zr": {"anions_around": 6.0, "median_bond_angstrom": 2.088}}, "largest_force_left_ev_angstrom": 0.042, "structure_from_learned_potential": {"lattice_angstrom": [[11.756, 0.0, 0.0], [0.0, 11.756, 0.0], [0.0, 0.0, 11.756]], "sites_fractional": [["O", 0.6854, 0.3849, 0.4857], ["O", 0.3235, 0.0429, 0.345], ["O", 0.1535, 0.5254, 0.3822], ["Nb", 0.5632, 0.8456, 0.1547], ["Nb", 0.5899, 0.3538, 0.7026], ["O", 0.0055, 0.4233, 0.1737], ["O", 0.1166, 0.8451, 0.7092], ["Nb", 0.8314, 0.9532, 0.1327], ["O", 0.1226, 0.642, 0.8503], ["O", 0.1759, 0.0063, 0.5067], ["Nb", 0.1648, 0.6787, 0.4061], ["O", 0.7069, 0.4478, 0.1602], ["O", 0.1033, 0.8487, 0.3672], ["Nb", 0.2575, 0.4035, 0.4443], ["O", 0.2004, 0.9296, 0.1788], ["O", 0.831, 0.6651, 0.7859], ["O", 0.7688, 0.0835, 0.6052], ["O", 0.3079, 0.5597, 0.7776], ["O", 0.0058, 0.6853, 0.4492], ["O", 0.9551, 0.993, 0.034], ["Nb", 0.0648, 0.9616, 0.6192], ["Nb", 0.821, 0.5222, 0.7442], ["O", 0.9723, 0.06, 0.7039], ["O", 0.5548, 0.93, 0.0181], ["O", 0.7615, 0.9877, 0.8645], ["O", 0.3376, 0.3967, 0.9455], ["O", 0.1837, 0.0753, 0.7036], ["O", 0.4893, 0.8907, 0.2892], ["Nb", 0.7629, 0.9235, 0.5603], ["O", 0.7572, 0.3083, 0.7318], ["Zr", 0.3084, 0.1141, 0.5846], ["O", 0.6635, 0.503, 0.7358], ["Nb", 0.834, 0.4185, 0.4564], ["O", 0.22, 0.4593, 0.5917], ["Nb", 0.7913, 0.8438, 0.8651], ["Nb", 0.723, 0.2776, 0.1546], ["Nb", 0.351, 0.554, 0.6262], ["O", 0.21, 0.3345, 0.2924], ["O", 0.6362, 0.6962, 0.1746], ["Nb", 0.0631, 0.2957, 0.2627], ["O", 0.2134, 0.2835, 0.8119], ["O", 0.0418, 0.2159, 0.1179], ["Zr", 0.3964, 0.9491, 0.9542], ["Nb", 0.0936, 0.1828, 0.7895], ["Nb", 0.2338, 0.7798, 0.1165], ["Nb", 0.1746, 0.9981, 0.3244], ["O", 0.7824, 0.8119, 0.4402], ["O", 0.8048, 0.5291, 0.3406], ["O", 0.5266, 0.3063, 0.84], ["O", 0.9253, 0.2031, 0.8541], ["O", 0.4559, 0.6845, 0.6545], ["O", 0.4316, 0.0054, 0.5386], ["O", 0.2801, 0.2513, 0.4984], ["O", 0.6817, 0.9413, 0.2025], ["O", 0.2808, 0.6267, 0.0295], ["O", 0.8565, 0.3136, 0.0387], ["O", 0.9178, 0.935, 0.2631], ["Nb", 0.4925, 0.0219, 0.3935], ["Nb", 0.9262, 0.8035, 0.3708], ["O", 0.8456, 0.2555, 0.5249], ["O", 0.5816, 0.2311, 0.6046], ["Zr", 0.6801, 0.1936, 0.4669], ["O", 0.2429, 0.8672, 0.9356], ["O", 0.6102, 0.8706, 0.6026], ["O", 0.4338, 0.9089, 0.7945], ["O", 0.863, 0.5809, 0.0657], ["O", 0.5218, 0.1724, 0.3762], ["O", 0.6536, 0.0155, 0.4386], ["O", 0.8077, 0.1202, 0.1097], ["O", 0.3845, 0.486, 0.4504], ["O", 0.7918, 0.8296, 0.0347], ["O", 0.9568, 0.8387, 0.871], ["O", 0.9009, 0.4542, 0.8632], ["O", 0.8734, 0.7148, 0.2505], ["O", 0.5912, 0.2362, 0.1096], ["O", 0.972, 0.3461, 0.3812], ["O", 0.2378, 0.7078, 0.2584], ["O", 0.3719, 0.121, 0.9551], ["Nb", 0.9461, 0.4502, 0.0243], ["Nb", 0.3715, 0.2512, 0.8651], ["O", 0.4624, 0.4406, 0.6516], ["O", 0.8758, 0.4986, 0.5879], ["O", 0.3949, 0.8245, 0.0909], ["O", 0.0938, 0.7596, 0.047], ["Nb", 0.9496, 0.1512, 0.0083], ["O", 0.7452, 0.2497, 0.3106], ["Nb", 0.7644, 0.5944, 0.196], ["Nb", 0.8654, 0.2041, 0.6795], ["O", 0.2627, 0.6795, 0.5269], ["Nb", 0.2389, 0.5224, 0.9252], ["O", 0.9441, 0.928, 0.5155], ["O", 0.0888, 0.1282, 0.3125], ["O", 0.0104, 0.274, 0.6731], ["O", 0.383, 0.1817, 0.7228], ["Nb", 0.1051, 0.7912, 0.8773], ["O", 0.8133, 0.8611, 0.689], ["O", 0.6362, 0.7722, 0.8285], ["O", 0.1007, 0.4532, 0.9728], ["Nb", 0.5304, 0.8065, 0.7199], ["O", 0.0988, 0.1157, 0.9315]]}, "structure_after_r2scan": {"lattice_angstrom": [[11.944, 0.033, -0.545], [0.033, 10.991, 0.063], [-0.545, 0.063, 11.693]], "sites_fractional": [["O", 0.6939, 0.3983, 0.4188], ["O", 0.3064, 0.0396, 0.3463], ["O", 0.154, 0.4764, 0.388], ["Nb", 0.5622, 0.8627, 0.1461], ["Nb", 0.5807, 0.3214, 0.7287], ["O", 0.0255, 0.4489, 0.1786], ["O", 0.1234, 0.8304, 0.7196], ["Nb", 0.8484, 0.9236, 0.1272], ["O", 0.0906, 0.615, 0.8499], ["O", 0.1903, 0.0016, 0.5263], ["Nb", 0.1644, 0.6481, 0.3919], ["O", 0.7114, 0.4351, 0.161], ["O", 0.1176, 0.8331, 0.3838], ["Nb", 0.297, 0.3638, 0.4514], ["O", 0.1827, 0.9276, 0.1913], ["O", 0.7668, 0.6834, 0.7995], ["O", 0.7902, 0.0843, 0.575], ["O", 0.2841, 0.56, 0.7837], ["O", 0.0035, 0.6542, 0.3989], ["O", 0.971, 0.9747, 0.0405], ["Nb", 0.0767, 0.9587, 0.6291], ["Nb", 0.8014, 0.5439, 0.7371], ["O", 0.9891, 0.0584, 0.7149], ["O", 0.5425, 0.9202, 0.9965], ["O", 0.7972, 0.0356, 0.804], ["O", 0.3562, 0.4015, 0.9776], ["O", 0.194, 0.083, 0.727], ["O", 0.4955, 0.9411, 0.2685], ["Nb", 0.7443, 0.915, 0.5281], ["O", 0.7367, 0.2619, 0.7691], ["Zr", 0.3319, 0.0854, 0.6342], ["O", 0.6629, 0.4717, 0.7096], ["Nb", 0.8381, 0.4427, 0.4584], ["O", 0.2405, 0.4139, 0.5904], ["Nb", 0.7788, 0.8753, 0.8273], ["Nb", 0.7314, 0.2494, 0.1556], ["Nb", 0.342, 0.5431, 0.6439], ["O", 0.2346, 0.3105, 0.2979], ["O", 0.6244, 0.6999, 0.1613], ["Nb", 0.0756, 0.3269, 0.2849], ["O", 0.2279, 0.3026, 0.8267], ["O", 0.0485, 0.2165, 0.1535], ["Zr", 0.3788, 0.9378, 0.9329], ["Nb", 0.1024, 0.1972, 0.8078], ["Nb", 0.2279, 0.7877, 0.1199], ["Nb", 0.1556, 0.0029, 0.343], ["O", 0.791, 0.8247, 0.4074], ["O", 0.8057, 0.5716, 0.3346], ["O", 0.5464, 0.2994, 0.8876], ["O", 0.9392, 0.2084, 0.8732], ["O", 0.4408, 0.6937, 0.6593], ["O", 0.4395, 0.9771, 0.5475], ["O", 0.3437, 0.2071, 0.5084], ["O", 0.6983, 0.9398, 0.1845], ["O", 0.2592, 0.616, 0.0276], ["O", 0.8658, 0.316, 0.0482], ["O", 0.9634, 0.9538, 0.2707], ["Nb", 0.468, 0.0506, 0.3873], ["Nb", 0.9425, 0.813, 0.3641], ["O", 0.8218, 0.2994, 0.5664], ["O", 0.5787, 0.2362, 0.5946], ["Zr", 0.6834, 0.2116, 0.4634], ["O", 0.2247, 0.8622, 0.9394], ["O", 0.6108, 0.8239, 0.554], ["O", 0.396, 0.9372, 0.7585], ["O", 0.8563, 0.5844, 0.0645], ["O", 0.5132, 0.2014, 0.36], ["O", 0.6278, 0.0267, 0.4481], ["O", 0.8253, 0.1068, 0.1028], ["O", 0.4012, 0.4787, 0.4679], ["O", 0.7796, 0.8529, 0.9932], ["O", 0.9416, 0.8301, 0.8504], ["O", 0.8894, 0.4707, 0.8576], ["O", 0.8629, 0.764, 0.2117], ["O", 0.5992, 0.2046, 0.1068], ["O", 0.9529, 0.3635, 0.3825], ["O", 0.2374, 0.6882, 0.2567], ["O", 0.3701, 0.1138, 0.9676], ["Nb", 0.9459, 0.4537, 0.0207], ["Nb", 0.3932, 0.2621, 0.8964], ["O", 0.4572, 0.439, 0.6991], ["O", 0.8588, 0.5499, 0.5884], ["O", 0.3845, 0.8297, 0.0912], ["O", 0.0833, 0.7509, 0.0481], ["Nb", 0.9715, 0.1461, 0.0264], ["O", 0.751, 0.2012, 0.3078], ["Nb", 0.7553, 0.5952, 0.1842], ["Nb", 0.8582, 0.1892, 0.7065], ["O", 0.2475, 0.6582, 0.529], ["Nb", 0.2244, 0.5005, 0.9261], ["O", 0.9665, 0.9107, 0.5132], ["O", 0.0853, 0.1497, 0.3606], ["O", 0.999, 0.2849, 0.7004], ["O", 0.4133, 0.206, 0.7413], ["Nb", 0.0843, 0.7748, 0.8814], ["O", 0.8089, 0.8528, 0.662], ["O", 0.6157, 0.8653, 0.7785], ["O", 0.0943, 0.4183, 0.974], ["Nb", 0.5032, 0.8442, 0.6604], ["O", 0.1166, 0.1253, 0.9555]]}, "run_times": ["r²SCAN and HSE06 on the channel's crystal in our DFT code (8 atoms): 8 s on 16 vCPUs (Intel Xeon).", "melt and quench of the insulator on the channel with PET-MAD, 10 runs (273 atoms): 690 to 1,683 s each on 16 vCPUs (AMD EPYC, Intel Xeon).", "r²SCAN relaxation of the stack in our DFT code, 10 runs (369 atoms): 214 to 602 s each on 16 vCPUs (AMD EPYC, Intel Xeon).", "melt, quench and vibrations of the glass with PET-MAD, on its energy's gradient, 6 runs (100 atoms): 3,254 to 3,373 s each on 4 vCPUs (AMD EPYC).", "r²SCAN relaxation of the glass in our DFT code, 6 runs (100 atoms): 130 to 1,316 s each on 16 vCPUs (AMD EPYC, Intel Xeon).", "levels of the glass in our DFT code, once with HSE06 and twice with dielectric-dependent PBE0, 6 runs (100 atoms): 239 to 862 s each on 16 vCPUs (AMD EPYC, Intel Xeon)."]}